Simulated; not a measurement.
{"material": "amorphous Zr₆₀Ta₄₀ oxide", "family": "amorphous high-κ oxides", "design": {"base": "Zr", "second": "Ta", "second_percent": 40, "third": null, "third_percent": 0, "fourth": null, "fourth_percent": 0, "nitrogen": 0}, "nominal_atomic_percent": {"O": 68.75, "Ta": 12.5, "Zr": 18.75}, "method": "The learned potential PET-MAD-S 1.6 cooled 6 melts of about 96 atoms (starting temperature 3700 to 4500 K) at 81 to 99 K/ps, with its pressure corrected to DFT's, to 45% of their starting temperature, and then to 300 K in a few ps. r²SCAN+rVV10 then relaxed each glass's atoms and volume at 0 K. Springs kept the hot anions from pairing. So fast a quench leaves more disorder than a real glass has, and the composition may really crystallise or unmix. VASP then calculated the cells in r²SCAN+rVV10 at one k-point, without spin. A cell counts as relaxed if no force is over 0.15 eV/Å. A learned potential proposes how the ions follow a strain or a field, and directions in which it slides are pinned. That can leave one cell's modulus a fifth too high. The moduli are Voigt's averages, an upper bound. Neighbours are counted within 1.32 times the cation's usual distance to its three nearest anions, and their means are over the cations. The mean bond length averages each kind of bond's median. The formation energy is from the elements' crystals and molecules, whose runs had their own cutoff and k-meshes, with no correction. The electrons' responses are plain r²SCAN's. The spectrum is of independent electrons on a finer mesh, with the empty bands raised by HSE06's shift. Tauc's line is fitted where α is 30,000 to 200,000 per cm, and no gap is given where it ends well below the cells' lowest transitions. The index is at 633 nm, from ε∞ in a finite field, with that spectrum's dispersion.", "check_against_measurements": {"summary": "Against measurements on dense films and bulk glasses of oxides and oxynitrides, this method's mean error, and its root-mean-square error in a change, were: density 1% low and 5% (45 cases); Young's modulus 18% low and 21% (29 cases); index 1% high and 3% (34 cases); dielectric constant κ 3% low and 37% (76 cases); Tauc gap 13% low and 23% (31 cases, and 1 with no value). Over amorphous materials of all sorts, they were 1% high and 2% for 50 bond lengths, and 1% high and 13% for 53 coordination numbers. No formation energy or thermal conductivity was compared.", "properties": {"density": {"bar": "met", "least_change_taken_as_resolved": "12%"}, "Young's modulus": {"bar": "missed, with an error in a change of 21% (23% among films), against a bar of 11% and 64% for predicting no change", "least_change_taken_as_resolved": "26%"}, "refractive index": {"bar": "missed, with an error in a change of 4.1% among films, against a bar of 3.5% and 19% for predicting no change", "least_change_taken_as_resolved": "7%"}, "dielectric constant κ": {"bar": "missed, with an error in a change of 37% (45% among films), against a bar of 15% and 90% for predicting no change", "least_change_taken_as_resolved": "57%"}, "Tauc gap": {"bar": "missed, with an error in a change of 23%, against a bar of 9% and 39% for predicting no change", "least_change_taken_as_resolved": "26%"}, "mean bond length": {"bar": "missed, with an error in a change of 2.7% among films, against a bar of 2% and 22% for predicting no change", "least_change_taken_as_resolved": "4%"}, "mean coordination number": {"bar": "missed, with an error in a change of 13% (15% among films), against a bar of 10% and 69% for predicting no change", "least_change_taken_as_resolved": "17%"}}}, "known_limit": "In the comparison with measurements, five of nine films with much La or Zr had a calculated κ of 1.6 to 1.8 times the measured one, though two of LaLuO₃ had a third too little. So a rise in κ that comes from adding either may not be real.", "density_g_per_cm3": {"mean": 6.682, "standard_error": 0.089, "cells": 6}, "youngs_modulus_gpa": {"mean": 123.848, "standard_error": 6.116, "cells": 6}, "refractive_index": {"mean": 2.186, "standard_error": 0.014, "cells": 4}, "static_dielectric_constant": {"mean": 22.316, "standard_error": 1.252, "cells": 4}, "tauc_gap_ev": {"mean": 4.789, "standard_error": 0.067, "cells": 4}, "mean_coordination": {"mean": 6.331, "standard_error": 0.055, "cells": 6}, "mean_bond_length_angstrom": {"mean": 2.085, "standard_error": 0.005, "cells": 6}, "formation_energy_ev_per_atom": {"mean": -3.393, "standard_error": 0.005, "cells": 6}, "reuss_lower_bound_on_youngs_modulus_gpa": 105.24, "neighbours": {"O": {"Ta": {"number": 1.063, "median_distance_angstrom": 1.982}, "Zr": {"number": 1.817, "median_distance_angstrom": 2.145}}, "Ta": {"O": {"number": 5.875, "median_distance_angstrom": 1.982}}, "Zr": {"O": {"number": 6.633, "median_distance_angstrom": 2.145}}}, "spectrum": {"note": "Near and below the gap it includes the defect states that so fast a quench leaves.", "photon_energy_ev": [3.8, 4.3, 4.8, 5.3, 5.8, 6.3, 6.8, 7.3, 7.8], "epsilon_2": [0.0, 0.0, 0.024, 0.584, 2.11, 3.995, 5.327, 6.003, 5.912]}, "notes_on_the_results": {"remarks": ["HSE06's highest filled and lowest empty levels at Γ, which may be a defect's, lie 4.72, 4.63, 4.86, 4.79 eV apart in the cells. It puts the six levels on each side of the gap 1.09 eV further apart, on average, than r²SCAN does.", "Tauc's line is fitted to the cells' mean r²SCAN spectrum of independent electrons, raised by that much, where α is 30,000 to 200,000 cm⁻¹. α first reaches 10,000 cm⁻¹ at 5.00 eV and 100,000 cm⁻¹ at 5.55 eV.", "The cells' own indices are 2.188, 2.174, 2.222, 2.158, and those cells' mean density is 6.703 g/cm³."]}, "run_times": ["melt and quench on the learned potential PET-MAD-S 1.6 (with VASP's single points, to correct its pressure), 6 runs (96 to 99 atoms): 2,937 to 3,166 s each on 4 vCPUs (Intel Xeon).", "r²SCAN+rVV10 relaxation in VASP, 6 runs (96 to 99 atoms): 292 to 1,304 s each on 16 vCPUs (AMD EPYC, Intel Xeon).", "r²SCAN response to a field in VASP, 4 runs (96 to 99 atoms): 1,890 to 2,385 s each on 16 vCPUs (AMD EPYC, Intel Xeon).", "r²SCAN+rVV10 force constants in VASP, 4 runs (96 to 99 atoms): 435 to 702 s each on 16 vCPUs (AMD EPYC, Intel Xeon).", "r²SCAN+rVV10 elastic constants in VASP, 6 runs (96 to 99 atoms): 502 to 1,195 s each on 16 vCPUs (AMD EPYC, Intel Xeon).", "HSE06 levels in VASP, 4 runs (96 to 99 atoms): 176 to 360 s each on 16 vCPUs (AMD EPYC, Intel Xeon).", "r²SCAN optical spectrum in VASP, 4 runs (96 to 99 atoms): 463 to 715 s each on 16 vCPUs (AMD EPYC, Intel Xeon)."]}